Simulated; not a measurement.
{"formula": "RbAtCl4", "space_group": "I4/mcm", "property": "band gap", "method": {"name": "HSE06, without phonons or spin–orbit coupling, but for the values that name the coupling", "program": "dft", "known_error": "We have no test against measurement on compounds of At, and in our tests on ten ionic halides to which it gave 4 to 6 eV, HSE06 was 1.1 to 2.6 eV narrower than the measured band gap."}, "notes": ["HSE06's band edges were sought on its k-mesh, at points where the ground state's bands lie at or near their edges, and where its own levels pointed to a narrower gap. So a place that symmetry doesn't fix is usually taken from those bands, and is only rough.", "The change that spin–orbit coupling makes to the gap is from HSE06 made self-consistent with it.", "Coordinates of k are in the reciprocal axes of the conventional cell.", "The remaining notes are on the crystal's structure and ground state.", "Nearly all the compounds of At from which the hull is built are copies of like elements' compounds, so a missing competing phase is likelier than usual.", "Spin–orbit coupling, left out unless a result names it, is strong in At. In our r²SCAN tests it raised four astatides' formation energies by 0.2 eV per At atom, lowered KAtF₄'s by as much, and narrowed the astatides' gaps by up to 0.9 eV."], "values": {"band_gap_eV": 3.36, "gap_type": "indirect", "valence_top_at": "near k = (0.46, 0, 0)", "conduction_bottom_at": "zone-boundary point k = (0, 0, 1)", "least_direct_gap_eV": 3.39, "least_direct_gap_at": "zone-boundary point k = (0, 0, 1)", "band_gap_with_spin_orbit_eV": 3.39, "least_direct_gap_with_spin_orbit_eV": 3.51}, "structure": {"cell": {"a": 7.653, "c": 13.932}, "sites": [["Rb", "4a", 0, 0, 0.25], ["At", "4d", 0, 0.5, 0], ["Cl", "16l", 0.1704, 0.6704, 0.1299]], "relaxed_in": "r²SCAN+rVV10", "starting_structure": "a guess, made by putting other elements into another crystal's structure, with its cell estimated from like compounds, by learned potentials and a fit to DFT's volumes"}, "ground_state": {"method": "r²SCAN+rVV10", "program": "dft", "energy_above_hull_meV_per_atom": 0, "band_gap_eV": 2.58, "band_gap_with_spin_orbit_eV": 2.57, "magnetic_order": "none"}, "run_times": {"this_property": ["HSE06 single point with band energies, 2 runs (12 atoms): 17 s (16 k-points, bands at 1 k-point) and 31 s (3×3×3 k-mesh, bands at 6 k-points) on 16 vCPUs (Intel Xeon).", "HSE06+SOC single point with band energies (12 atoms, 16 k-points, bands at 1 k-point): 1.9 min on 32 vCPUs (AMD EPYC).", "Together these used 75 vCPU-minutes."]}}